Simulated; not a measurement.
{"formula": "Mg16Al12P", "space_group": "R3m", "property": "Bader charges", "method": {"name": "r²SCAN, with Bader's analysis of the density", "program": "our DFT code", "known_error": "In our tests on over 100 crystals, our DFT code's and VASP's mean charges of an element differed by 0.01 e in the median, and by about 0.3 e at most, in perchlorates, where our DFT code's match a calculation with all the electrons."}, "notes": ["Sites are numbered by element in the order of the structure's list, and are given only where an element's atoms differ by 0.05 e or more.", "A Bader charge is not an oxidation state: in a salt it's usually smaller, and in an alloy it also counts how the atoms share the space.", "Our own script averages the atoms' charges, and gives any maximum of the density on a bond between two like atoms of a non-metal or metalloid to those atoms.", "Electrons between the atoms, as in an electride, count as an atom's unless the density has a maximum there."], "values": {"mean_charges_e": {"Mg": 1.38, "Al": -1.7, "P": -1.72}, "charges_of_unlike_sites_e": {"Mg1": 1.56, "Mg2": 1.43, "Mg3": 1.4, "Mg4": 1.29, "Mg5": 1.37, "Al1": -1.54, "Al2": -2.01, "Al3": -1.62}, "mean_basin_volumes_Å3": {"Mg": 8.2, "Al": 33.8, "P": 29.1}}, "structure": {"cell": {"a": 14.654, "c": 9.124}, "sites": [["Mg", "3a", 0, 0, 0], ["Mg", "9b", 0.0951, 0.9049, 0.4885], ["Mg", "9b", 0.1165, 0.8835, 0.8878], ["Mg", "9b", 0.1982, 0.8018, 0.1203], ["Mg", "18c", 0.0417, 0.3601, 0.3657], ["Al", "9b", 0.2073, 0.7927, 0.6103], ["Al", "9b", 0.2703, 0.7297, 0.3756], ["Al", "18c", 0.1489, 0.4821, 0.8529], ["P", "3a", 0, 0, 0.2854]], "relaxed_in": "r²SCAN", "starting_structure": "a calculated one from the Materials Project"}, "ground_state": {"method": "r²SCAN", "program": "our DFT code", "energy_above_hull_meV_per_atom": 83, "magnetic_order": "none"}, "run_times": {"this_property": ["Our DFT code, r²SCAN single point with Bader charges (29 atoms, 6×6×6 k-mesh): 22 s on 16 vCPUs (AMD EPYC)."]}}